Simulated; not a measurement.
{"formula": "HfFe4B", "space_group": "P6/mmm", "property": "electric field gradients and quadrupole couplings", "method": {"name": "r²SCAN", "program": "dft", "known_error": "In our tests on 74 crystals, none a known magnet or with a U, 83 quadrupole couplings lay typically 10% from the measured ones, but small ones can be far off, and in four salts with nearly degenerate d orbitals Fe's Mössbauer splittings were mostly 1.6 to 3 times too large."}, "notes": ["The gradients are for atoms at rest. Vzz is the tensor's principal value of largest size. A coupling is the size of eQVzz/h, for the isotope's tabulated quadrupole moment Q (Stone, IAEA, INDC(NDS)-0833, 2021). A site's number counts its element's sites in the structure's order.", "Spin–orbit coupling is left out, which can move the gradients at and beside Hf. In our tests it moved some heavy elements' by next to nothing, and Bi's in Bi₂Se₃ by over half.", "The gradients are those of the magnetic state, whose order, uneven filling of the orbitals or slight distortion can give a site a gradient or an asymmetry that the structure's symmetry forbids. Where it makes a site's atoms differ, the largest is given. An NQR line leaves out the hyperfine field of that order, which would split it.", "The remaining notes are on the crystal's structure and ground state.", "r²SCAN puts the magnetic metals Cr, Fe and Co too low in energy beside many of their compounds, so one that has been made can seem unstable, most of all where that element is among its competing phases.", "r²SCAN can give a metal moments that are too large, or that the real one lacks, and can choose the wrong order."], "caution": "The crystal's structure or ground state is in some doubt; see the notes after the results.", "values": {"sites": {"Hf1": {"Vzz_1e21_V_per_m2": 20.5, "asymmetry": 0.0, "isotope": "177Hf", "quadrupole_coupling_size_MHz": 1668, "highest_NQR_line_MHz": 357}, "Hf2": {"Vzz_1e21_V_per_m2": 2.49, "asymmetry": 0.0, "isotope": "177Hf", "quadrupole_coupling_size_MHz": 203, "highest_NQR_line_MHz": 43.5}, "Fe1": {"Vzz_1e21_V_per_m2": -6.77, "asymmetry": 0.0}, "Fe2": {"Vzz_1e21_V_per_m2": -7.63, "asymmetry": 0.22}, "B": {"Vzz_1e21_V_per_m2": -0.89, "asymmetry": 0.0, "Vzz_axis": "along c", "isotope": "11B", "quadrupole_coupling_size_MHz": 0.873, "highest_NQR_line_MHz": 0.437}}}, "structure": {"cell": {"a": 4.892, "c": 7.007}, "sites": [["Hf", "1a", 0, 0, 0], ["Hf", "1b", 0, 0, 0.5], ["Fe", "2c", "1/3", "2/3", 0], ["Fe", "6i", 0.5, 0, 0.2839], ["B", "2d", "1/3", "2/3", 0.5]], "relaxed_in": "r²SCAN", "starting_structure": "a calculated one from the Alexandria database"}, "ground_state": {"method": "r²SCAN", "program": "dft", "energy_above_hull_meV_per_atom": 155, "magnetic_order": "ferromagnetic", "kind_of_order_is_decided_in_this_method": false}, "notes_on_the_results": {"notes": ["By Löwdin's projections, B's p orbital along the axis of Vzz holds 1.04 electrons, and the two across it 0.93 each on average. These counts move charge from anions to cations, so they compare only between sites with like neighbours, and to about 0.03 electron. In our tests an imbalance of under 0.2 electron followed the gradient poorly.", "At Hf1, Hf2, Fe1 and Fe2, a coarser mesh of k-points may change the gradient by up to a quarter, or by 0.04 × 10²¹ V/m² where it is small.", "The remaining notes are on the crystal's structure and ground state.", "The magnetic order is undecided, since the lowest states are too close to rank with confidence."]}, "run_times": {"this_property": ["r²SCAN single point with electric field gradients, 2 runs (12 atoms, spin-polarised): 13 s (700 k-points) and 29 s (1,521 k-points) on 16 vCPUs (AMD EPYC).", "r²SCAN single point (12 atoms, 800 k-points, spin-polarised): 23 s on 16 vCPUs (AMD EPYC).", "Together these used 17 vCPU-minutes."]}}